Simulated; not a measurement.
{"formula": "NaVO3", "space_group": "C2/c", "property": "orbital make-up of the electronic states", "method": {"name": "r²SCAN, with Löwdin's projections of the states", "program": "our DFT code", "known_error": "In our tests on 61 crystals, our DFT code and VASP agreed within 0.05 eV on a centre and 1 point on a share nine times in ten, but another choice of orbitals often changes a share by 10 to 60% of itself, and typically moves a centre by 0.1 eV, or by 0.3 for an early metal's d and 0.7 for a metal's p."}, "notes": ["Our DFT code projects the states on free atoms' orbitals, made orthogonal by Löwdin's method, and our own script averages over energy, so counts and shares are approximate.", "A shell's centre is the mean energy of the middle 80% of its filled states, over all its element's atoms, and its marks are the means around their 10% and 90% points. Its count includes its share of the bonds, so a formally empty shell has one too.", "What a shell has below the lowest energy that is counted, as in the 2s bands of N, O and F, is left out, so its count can be short.", "Energies are from the valence-band top, and states are counted down to −12 eV. A shell may have gaps between its marks, so its centre is a mean and needn't be a level. Weight in a distant band can pull a mark far out, and the centre too.", "The shares of the highest filled and the lowest empty state are means over any states that are degenerate with them. Those within 0.3 eV can differ, since a flatter band nearby can outweigh that state.", "The rest of the states lies in shells that aren't named, such as most elements' outer s, or in no orbital, as between the atoms. Most metals' empty p shells aren't projected on, so their neighbours' counts and shares take in part of that weight.", "The remaining notes are on the crystal's structure and ground state.", "A measured crystal that otherwise matches it is reported with a distortion to a lower symmetry, which the calculated one lacks.", "In a chromate or an alkali metal's vanadate, the gap in r²SCAN can be too wide, as four were by 15 to 23% in our tests."], "values": {"filled_shells": {"V 3d": {"electrons_per_atom": 2.9, "centre_eV": -2.81, "lower_mark_eV": -3.9, "upper_mark_eV": -1.5}, "O 2p": {"electrons_per_atom": 4.8, "centre_eV": -1.77, "lower_mark_eV": -3.5, "upper_mark_eV": -0.3}}, "shares_within_0.3_eV_of_the_valence_band_top_percent": {"O 2p": 98, "V 3d": 1, "the rest": 2}, "shares_within_0.3_eV_of_the_conduction_band_bottom_percent": {"V 3d": 72, "O 2p": 24, "the rest": 3}, "shares_of_the_highest_filled_state_percent": {"O 2p": 98, "the rest": 1}, "shares_of_the_lowest_empty_state_percent": {"V 3d": 73, "O 2p": 23, "the rest": 4}}, "structure": {"cell": {"a": 10.615, "b": 9.424, "c": 5.877, "beta": 109.62}, "sites": [["Na", "4e", 0, 0.088, 0.25], ["Na", "4e", 0, 0.7159, 0.25], ["V", "8f", 0.2078, 0.4102, 0.2327], ["O", "8f", 0.1276, 0.1001, 0.6662], ["O", "8f", 0.1434, 0.2513, 0.1738], ["O", "8f", 0.1476, 0.4967, 0.4498]], "relaxed_in": "r²SCAN", "starting_structure": "a measured one from the Crystallography Open Database"}, "ground_state": {"method": "r²SCAN", "program": "our DFT code", "energy_above_hull_meV_per_atom": 0, "magnetic_order": "none"}, "notes_on_the_results": {"notes": ["The remaining notes are on the crystal's structure and ground state.", "The crystal's relaxation began in space group Cc with 20 atoms in the primitive cell, and ended within 0.03 Å of the higher symmetry of space group C2/c."]}, "run_times": {"this_property": ["Our DFT code, r²SCAN single point with density of states (20 atoms, 80 k-points, 640-point k-mesh for the density of states): 27 s on 16 vCPUs (AMD EPYC)."]}}